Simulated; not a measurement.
{"formula": "Pr2NiO4", "space_group": "Cmce", "property": "band gap and magnetic moments under pressure", "method": {"name": "r²SCAN+U (U = 2.4 eV on Ni), from cells of slightly less and more volume with the shape and atoms relaxed, at 0 K", "program": "our DFT code", "known_error": "In our tests of r²SCAN on nine mostly stiff crystals without moments, the gap's dE/d ln V was on average 1.0 eV from the measured one and its dE/dP 7 meV per GPa, though a soft crystal's error per GPa can be many times that, and those tests say nothing of a magnet's slopes; none of those tests used our PAW files with 4f in the core."}, "notes": ["With 4f held in the core, the band edges are those of the other electrons, and the real crystal may have a 4f level between them.", "The remaining notes are on the crystal's structure and ground state.", "Pr is calculated as trivalent, with its 4f electrons held in the core, so their moment and levels are left out. Its PAW file is pslibrary's, regenerated with an added f projector that was set by agreement with VASP.", "Pr's filled 4f level can really lie above the anions' bands, and narrow the gap greatly.", "In our tests on oxides of divalent Mn or Ni, the gap in r²SCAN with a U was mostly too narrow, by up to 1.8 eV.", "r²SCAN+U can choose the wrong magnetic order, or give one to a crystal that really has none."], "structure": {"cell": {"a": 5.401, "b": 12.328, "c": 5.614}, "sites": [["Pr", "8f", 0, 0.1362, 0.4849], ["Ni", "4a", 0, 0, 0], ["O", "8e", 0.25, 0.4849, 0.25], ["O", "8f", 0, 0.1775, 0.0576]], "relaxed_in": "r²SCAN+U (U = 2.4 eV on Ni)", "starting_structure": "a measured one from the Crystallography Open Database"}, "values": {"gap_slope_with_pressure_meV_per_GPa": -70.4, "gap_slope_with_log_volume_eV": 10.4, "least_direct_gap_slope_with_log_volume_eV": 8.91, "log_moment_slope_with_log_volume": 0.09, "hydrostatic_bulk_modulus_GPa": 147}, "ground_state": {"method": "r²SCAN+U", "program": "our DFT code", "energy_above_hull_meV_per_atom": 11, "band_gap_eV": 2.49, "magnetic_order_without_4f_moments": "antiferromagnetic"}, "notes_on_the_results": {"notes": ["With 2% less and more volume (steps of 0.02 in ln V), and the shape and atoms relaxed, in the same magnetic order, the pressure changes by +3.06 and −2.83 GPa, which is a bulk modulus of 147 GPa. Each 1% of volume changes a by 0.32%, b by 0.21% and c by 0.47%.", "The r²SCAN+U gap changes by −217 meV when squeezed and by +197 meV when stretched, so dE/d ln V is 10.37 eV and dE/dP is −70.4 meV per GPa.", "The least direct gap changes by −186 meV when squeezed and by +171 meV when stretched, so its dE/d ln V is 8.91 eV and its dE/dP is −60.5 meV per GPa.", "The integral of the spin density's size, which is 0.28 μB per atom, changes by −0.19% when squeezed and by +0.18% when stretched, so d ln m/d ln V is 0.09."]}, "run_times": {"this_property": ["Our DFT code, r²SCAN+U relaxation in a fixed cell, 8 runs (14 atoms, 200 k-points, spin-polarised): from 24 s (2 steps) to 46 s (5 steps) on 16 vCPUs (AMD EPYC), summing to 4.1 min.", "Our DFT code, r²SCAN+U single point with band energies, 3 runs (14 atoms, 200 k-points, spin-polarised): from 10 s (bands at 64 k-points) to 20 s (bands at 70 k-points) on 16 vCPUs (AMD EPYC), summing to 49 s.", "Together these used 79 vCPU-minutes."]}}